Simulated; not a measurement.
{"formula": "CuGa5S8", "space_group": "P-42m", "property": "large polarons", "method": {"name": "r²SCAN, by Fröhlich's model and Feynman's solution of it, from the band masses, the Born charges and the vibrations at Γ", "program": "dft", "known_error": "In our tests on six simple semiconductors and halides, the electrons' coupling lay within 20% of the value that follows from measurements in five (listed by Devreese, arXiv:cond-mat/0004497) and was half of it in CuCl (whose measured phonon we took from memory), and holes, edges of d or f bands and compounds of Pb, Bi or Po weren't tested."}, "notes": ["Masses are in electron masses, at the polar phonons' energy from each band edge, and α is the Fröhlich coupling. The model leaves out short-range forces, which can trap a carrier whatever its α.", "The remaining notes are on the crystal's structure and ground state.", "r²SCAN puts Cu's and Ag's filled d levels too high, so such a compound's gap is typically 0.6 to 1.1 eV too narrow, and can close."], "caution": "Some of these results are doubtful; see the notes after them.", "values": {"electron_frohlich_coupling": 0.545, "electron_polaron_binding_meV": 20, "electron_polaron_mass_m_e": 0.27, "hole_frohlich_coupling": 1.85, "hole_polaron_binding_meV": 69, "hole_polaron_mass_m_e": null, "mean_longitudinal_polar_phonon_meV": 36}, "structure": {"cell": {"a": 5.2, "c": 10.667}, "sites": [["Cu", "1a", 0, 0, 0], ["Ga", "1b", 0.5, 0.5, 0.5], ["Ga", "4m", 0, 0.5, 0.2459], ["S", "4n", 0.24, 0.24, 0.3822], ["S", "4n", 0.2547, 0.2547, 0.876]], "relaxed_in": "r²SCAN", "starting_structure": "a calculated one, made by putting other elements into a structure from the Materials Project or the Crystallography Open Database and relaxing it with the learned potential PET-OMat"}, "ground_state": {"method": "r²SCAN", "program": "dft", "energy_above_hull_meV_per_atom": 6, "magnetic_order": "none"}, "notes_on_the_results": {"notes": ["ε∞ is 6.15 and ε₀ is 9.41, and 1/ε∞ − 1/ε₀, as a mean over directions, is 0.0562. The longitudinal polar modes that screen most lie between 14 and 49 meV. One mean stands for them only roughly.", "Electrons, at Γ: the conductivity mass is 0.24, and α uses ⟨√m⟩² = 0.24. Summed over the polar modes, α is 0.55, and with a mean phonon of 36 meV the length √(ħ/2mω) is 21.1 Å. The polaron is bound by 19.8 meV, and its mass is 0.27.", "Holes, at A: the conductivity mass is 1.8, and α uses ⟨√m⟩² = 2.9, over 2 bands. Summed over the polar modes, α is 1.85, and with a mean phonon of 36 meV the length √(ħ/2mω) is 6.0 Å. The polaron is bound by 68.9 meV, and its mass is 2.8. With the band's anisotropy, the coupling adds to the polaron's mass, to first order, as α = 2.28 would in a round band. The bands' mixing, which is left out, would make the polaron heavier. By direction and band, the masses run from about 0.63 to 21 or more, so one mass stands for them only roughly. The band is no ellipsoid, and by a rough estimate its warping could change the polaron's mass by over a fifth. So the polaron's mass counts as no value.", "Each band within 0.12 eV of an edge is calculated out to 0.4 Å⁻¹ from it, and interpolated smoothly between the calculated directions. The conductivity mass is from the carriers' mean squared speed in those bands, by Boltzmann's weights. Their kT is set to two fifths of the phonons' energy, so that a parabolic band's current would be carried at that energy.", "For the coupling and the range of masses, a band is taken as a parabola in each direction, which understates α and the polaron's mass where it flattens further out. Where it doesn't reach the phonons' energy, the parabola is fitted where it comes nearest to that, and is rough. In the coupling, a split-off band counts by its Boltzmann factor at 300 K, or is left out if it's over 0.04 eV away and flat in some direction. A polaron's mass is the conductivity mass times the factor that Feynman's whole solution gives for the ellipsoid that best fits its band.", "With so narrow a calculated gap, ε∞ and a light band's mass can be far off, and the polarons' values with them.", "The remaining notes are on the crystal's structure and ground state.", "The crystal lies 6 meV per atom above another structure of this formula, one built by analogy with a form of CuIn₅Te₈, in space group C2."]}, "run_times": {"this_property": ["r²SCAN DFPT Γ-point phonons, permittivity and Born charges with their ground state (14 atoms, 75 k-points, further k-points of its own for the field's response): 90 s on 16 vCPUs (Intel Xeon).", "r²SCAN single point with band energies, 2 runs (14 atoms, 36 k-points, bands at 49 k-points): 16 to 40 s each on 4 vCPUs.", "r²SCAN single point with band energies (14 atoms, 36 k-points, bands at 169 k-points): 35 s on 4 vCPUs (Intel Xeon).", "Together these used 30 vCPU-minutes."]}}